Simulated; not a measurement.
{"formula": "Cu2Ga2TeS3", "space_group": "C2", "property": "point defect", "of": {"defect": "Cu vacancy"}, "method": {"name": "DD-RSH-CAM supercell at one k-point, with the atoms held where r²SCAN left them after a search in PBEsol, and corrected for its size", "program": "VASP 6.6.1, with our DFT code for the band gap and the permittivities, and pydefect 0.10.1 for the correction"}, "notes": ["Charges from +1 to −1 were calculated, in a supercell of 48 atoms whose images lie 10.3 Å apart. There, at one mean-value k-point, away from Γ, VASP relaxed six defect structures with PBEsol, and then, with r²SCAN, the best at each charge that the defect held. A relaxation stops, often at its first step in the second functional, once it is predicted to gain under 4 meV more in the first or 8 meV in the second, and that gain is counted. One that runs out of steps may have up to 50 meV left. The size correction (after Kumagai and Oba) uses a static permittivity of 10.7 to 11.6 by axis.", "A shallow level's depth isn't the hybrid's own, since the model takes its mass and permittivity from the study in r²SCAN.", "The remaining notes are on the crystal's structure and ground state.", "r²SCAN puts Cu's and Ag's filled d levels too high, so such a compound's gap is typically 0.6 to 1.1 eV too narrow, and can close."], "caution": "Some of these results are doubtful; see the notes after them.", "structure": {"cell": {"a": 12.141, "b": 5.484, "c": 5.513, "beta": 116.31}, "sites": [["Cu", "4c", 0.1382, 0, 0.8629], ["Ga", "4c", 0.1301, 0.5417, 0.3961], ["Te", "2a", 0, 0.2593, 0], ["S", "2b", 0, 0.78, 0.5], ["S", "4c", 0.25, 0.2769, 0.746]], "relaxed_in": "r²SCAN", "starting_structure": "a calculated one from the Open Quantum Materials Database"}, "values": {"host_band_gap_eV": 2.23, "stable_charges": [0, -1], "transition_levels": [{"charges": "0/-1", "above_valence_band_eV": 0.05, "below_conduction_band_eV": 2.18, "kind": "shallow acceptor"}]}, "ground_state": {"method": "r²SCAN", "program": "our DFT code", "energy_above_hull_meV_per_atom": 42, "magnetic_order": "none"}, "notes_on_the_results": {"notes": ["VASP then ran DD-RSH-CAM on two of the defect's structures and on the perfect cell, with the atoms held. Those are the states that were stable in r²SCAN or might become so, and the hybrid hasn't tested any other charge. The valence-band top is the perfect cell's highest level, moved by r²SCAN's step from its k-point to the true top, and the gap of 2.2 eV is DD-RSH-CAM's by our DFT code. These values leave out spin–orbit coupling, which narrows the ground state's gap by 0.02 eV. DD-RSH-CAM's share of exact exchange falls from 100% at short range to 12% at long range, which is the inverse of the crystal's electronic permittivity, and is half way between at 0.4 Å. In our tests DD-RSH-CAM gives Cu₂O its measured gap, but makes those of CuCl, CuBr and CuI 0.5 to 0.8 eV too wide.", "As the Fermi level rises through the gap, the defect's charge goes from 0 to −1. (0/−1) is shallow: no deeper state of its hole was found, and a hydrogen-like model with a calculated band mass of 0.49 free-electron masses binds it by roughly 0.054 eV. No positive state was found to be stable in the gap.", "Counting from the valence-band top, the study from r²SCAN's energies, in HSE06's gap of 1.8 eV, has (0/−1) shallow, about 0.054 eV from the valence-band top by a hydrogen-like model.", "At a charge of −1, its 3 nearest S (at first 2.31 Å away) move about 0.05 Å outwards, and its nearest Te (at first 2.56 Å away) moves about 0.2 Å inwards.", "In DD-RSH-CAM some of the charge is in a band at a charge of 0, so that state is left out.", "These further numbers aren't settled. A state at a charge of 0 isn't counted, since some of the charge is in a band. If it is counted, then by DD-RSH-CAM's own states, at 0 and −1, (0/−1) lies 0.13 eV above the valence-band top. The energy of so spread a hole depends on the cell. At its one k-point, the perfect crystal's highest filled level lies 0.23 eV below the valence-band top, and the hole gains up to 0.22 eV by exchange with itself."], "on_the_method": {"known_error": "This sort of defect wasn't checked systematically, but donors' levels deeper than 0.1 eV were 0.4 eV from measured ones on average, and anion vacancies' 0.2 eV."}}, "run_times": {"this_property": ["Our DFT code, r²SCAN DFPT permittivity and Born charges with their ground state (8 atoms, 128 k-points, 432-point k-mesh for the density and further k-points of its own for the field's response): 2.0 min on 16 vCPUs (AMD EPYC).", "Our DFT code, RPA@r²SCAN dielectric matrix at one q-point with its ground state (8 atoms, 4 k-points, 686 empty bands, 150 eV screening cutoff): 11 s on 16 vCPUs (AMD EPYC).", "Our DFT code, DD-RSH-CAM single point (8 atoms, 5×5×5 k-mesh): 2.2 min on 16 vCPUs (AMD EPYC).", "Our DFT code, DD-RSH-CAM's screened stand-in single point with band energies (8 atoms, 5×5×5 k-mesh, bands at 3 k-points): 2.5 min on 16 vCPUs (AMD EPYC).", "Our DFT code, r²SCAN single point (8 atoms, 60 k-points): 8 s on 4 vCPUs (AMD EPYC).", "Our DFT code, HSE06 single point with band energies (8 atoms, 5×5×5 k-mesh, bands at 3 k-points): 2.5 min on 16 vCPUs (AMD EPYC).", "Our DFT code, r²SCAN single point with band energies (8 atoms, 128 k-points, bands at 4 k-points): 13 s on 4 vCPUs (AMD EPYC).", "Our DFT code, r²SCAN DFPT Γ-point phonons, permittivity and Born charges with their ground state (8 atoms, 128 k-points, 432-point k-mesh for the density and further k-points of its own for the field's response): 2.4 min on 16 vCPUs (AMD EPYC).", "pydefect, finite-size charge corrections, 6 runs: 2 to 3 s each on 4 vCPUs (AMD EPYC), summing to 13 s.", "Its runs, timed or not, include those on the perfect crystal, and the semilocal search for the defect's structures."]}}